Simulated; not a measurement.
{"formula": "Ag6Al5", "space_group": "Cm", "property": "plasma frequency and Fermi velocity", "method": {"name": "r²SCAN", "program": "The DFT code and BoltzTraP2 26.3.1", "known_error": "In our tests on 28 metals, its plasma frequencies missed the measured ones by 13% in the median and were mostly too high, most of all in the magnets Fe and FeSn, at 1.7 and 2.6 times the measured."}, "notes": ["BoltzTraP2 interpolated the bands from 6598 irreducible k-points. The sums over the Fermi surface are at 300 K, without spin–orbit coupling. The plasma frequency is Drude's, unscreened. All electrons are taken to have one mean free path λ, which isn't calculated. Correlations that make electrons heavier are left out."], "structure": {"cell": {"a": 14.839, "b": 2.909, "c": 8.408, "beta": 91.64}, "sites": [["Ag", "2a", 0, 0, 0], ["Ag", "2a", 0.0843, 0, 0.4357], ["Ag", "2a", 0.1793, 0, 0.898], ["Ag", "2a", 0.3659, 0, 0.8011], ["Ag", "2a", 0.7259, 0, 0.6146], ["Ag", "2a", 0.816, 0, 0.0927], ["Al", "2a", 0.2709, 0, 0.3568], ["Al", "2a", 0.4501, 0, 0.2662], ["Al", "2a", 0.5466, 0, 0.7195], ["Al", "2a", 0.6367, 0, 0.1687], ["Al", "2a", 0.9082, 0, 0.5397]], "relaxed_in": "r²SCAN", "starting_structure": "a calculated one from the Alexandria database"}, "values": {"plasma_frequency_eV": 5.59, "rms_fermi_velocity_1e5_m_per_s": 7.94, "resistivity_times_mean_free_path_1e-16_ohm_m2": 13.6, "lowest_plasma_frequency_eV": 4.76, "highest_plasma_frequency_eV": 6.25, "resistivity_times_mean_free_path_along_best_axis_1e-16_ohm_m2": 11.9, "resistivity_times_mean_free_path_along_worst_axis_1e-16_ohm_m2": 17.9}, "ground_state": {"method": "r²SCAN", "program": "dft", "energy_above_hull_meV_per_atom": 36, "magnetic_order": "none"}, "notes_on_the_results": {"notes": ["The plasma frequency is 6.25 eV at 4° from [101], 5.66 along b and 4.76 at 27° from [10−1], with a root mean square of 5.59. On their own k-mesh, these sums have 0.31 states per eV and atom at the Fermi level.", "The resistivity times λ is 11.9 × 10⁻¹⁶ Ω m² at 6° from [101], 12.3 along b and 17.9 at 25° from [10−1], with a harmonic mean of 13.6."]}, "run_times": {"this_property": ["r²SCAN single point with band energies, 17 runs (11 atoms, 240 k-points): from 15 s (bands at 138 k-points) to 43 s (bands at 942 k-points) on 16 vCPUs (AMD EPYC), summing to 8.1 min.", "BoltzTraP2, band interpolation and Boltzmann transport, 4 runs (11 atoms, 5 bands): from 9 s (138 irreducible k-points) to 25 s (2,300 irreducible k-points) on 4 vCPUs (AMD EPYC), summing to 60 s.", "BoltzTraP2, band interpolation and Boltzmann transport (11 atoms, 5 bands, 6,598 irreducible k-points): 2.3 min on 32 vCPUs (AMD EPYC).", "Together these used 3.5 vCPU-hours."]}}